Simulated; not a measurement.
{"formula": "LaNi9In2", "space_group": "P4/mbm", "property": "relaxed structure and formation energy", "method": {"name": "r²SCAN", "program": "dft", "known_error": "On magnetic metals in our tests, it missed measured formation enthalpies by 0.08 eV per atom and volumes by 2% on average. Its competing phases and elements may have used one too. Put on one zero, their energies agreed within 0.13 meV per atom in nine of ten, but about one magnetic run in fifty ended in another state."}, "notes": ["A learned potential took the relaxation's first steps, and DFT finished it. No distortion of lower symmetry was looked for, except any that an order of spins or orbitals brings, so the crystal may be unstable against one.", "The hull is built from a list of measured and predicted phases of these elements, in the same method. Most of those were relaxed by a learned potential and then loosely by DFT, which in a few left the potential's cell as it was.", "In our tests the cohesive energies of 22 transition metals missed by 0.4 eV per atom on average, and a compound carries its elements' errors in proportion.", "The states at the Fermi level are averaged over about 0.1 eV.", "A label such as Ni1 counts that element's sites, in the structure's order.", "The formation energy is relative to double hcp La, ferromagnetic fcc Ni and tetragonal In.", "Our list of phases has no other structure of this formula, so none was compared.", "r²SCAN can give a metal moments that are too large, or that the real one lacks, and can choose the wrong order."], "structure": {"cell": {"a": 8.23, "c": 4.892}, "sites": [["La", "2a", 0, 0, 0], ["Ni", "2c", 0, 0.5, 0.5], ["Ni", "8j", 0.0671, 0.2104, 0.5], ["Ni", "8k", 0.1756, 0.6756, 0.2543], ["In", "4g", 0.3766, 0.8766, 0]], "relaxed_in": "r²SCAN", "before_relaxation": {"source": "a calculated one from the Materials Project", "space_group": "P4/mbm", "cell": {"a": 8.306, "c": 4.861}, "sites": [["La", "2a", 0, 0, 0], ["Ni", "2c", 0, 0.5, 0.5], ["Ni", "8j", 0.0654, 0.2093, 0.5], ["Ni", "8k", 0.1763, 0.6763, 0.2495], ["In", "4g", 0.3767, 0.8767, 0]]}}, "values": {"formation_energy_eV_per_atom": -0.195, "energy_above_hull_meV_per_atom": 0, "cohesive_energy_eV_per_atom": 4.41, "band_gap_eV": 0.0, "states_at_fermi_level_per_eV_per_atom": 0.78, "unenhanced_sommerfeld_coefficient_mJ_per_K2_per_mol_of_atoms": 1.84, "density_g_per_cm3": 8.99, "volume_Å3_per_atom": 13.81, "magnetic_order": "antiferromagnetic", "kind_of_order_is_decided_in_this_method": true, "net_moment_μB_per_formula_unit": 0.0, "dimensions_of_bonding": 3, "is_polar": false, "nearest_neighbours_Å": {"Ni–Ni": 2.37, "Ni–In": 2.65, "La–Ni": 3.05}, "neighbours": {"La": "16 Ni (8 at 3.05 and 8 at 3.28 Å) and 4 In at 3.26 Å", "Ni1": "8 Ni (4 at 2.37 and 4 at 2.45 Å) and 4 In at 2.84 Å [icosahedron]", "Ni2": "8 Ni at 2.45 to 2.59 Å, 2 In at 2.84 Å and 2 La at 3.05 Å [distorted icosahedron]", "Ni3": "7 Ni at 2.37 to 2.51 Å, 3 In (1 at 2.65 and 2 at 2.79 Å) and 2 La at 3.28 Å [icosahedron]", "In": "12 Ni (2 at 2.65, 4 at 2.79 and 6 at 2.84 Å), 1 In at 2.87 Å and 2 La at 3.26 Å"}, "lowest_mixture_of_other_formulas": [{"formula": "LaNi5", "space_group": "P6/mmm", "share_of_atoms": 0.5, "formation_energy_eV_per_atom": -0.235, "structure_is_from": "the Materials Project"}, {"formula": "NiIn", "space_group": "P6/mmm", "share_of_atoms": 0.333, "formation_energy_eV_per_atom": -0.222, "structure_is_from": "the Materials Project"}, {"formula": "Ni", "share_of_atoms": 0.167}], "energy_above_that_mixture_meV_per_atom": -3}, "notes_on_the_results": {"notes": ["The relaxed crystal is itself among the listed phases, one from the Materials Project, and the Materials Project or the COD lists a sample in its space group."]}, "run_times": {"relaxation_and_ground_state": ["r²SCAN single point, 2 runs (24 atoms): 17 s (90 k-points, light settings) and 42 s (24 k-points, spin-polarised) on 4 vCPUs (AMD EPYC).", "r²SCAN single point, 10 runs (spin-polarised): from 18 s (24 atoms, 108 k-points, light settings) to 1.9 min (24 atoms, 90 k-points, light settings) on 16 vCPUs (AMD EPYC), summing to 8.7 min.", "r²SCAN relaxation, 2 runs (spin-polarised, 5 steps): 69 s (24 atoms, 128 k-points) and 2.0 min (48 atoms, 150 k-points) on 16 vCPUs (AMD EPYC).", "r²SCAN single point, 61 runs (spin-polarised, light settings): from 44 s to 10 min (both of those: 24 atoms, 90 k-points) on 16 vCPUs (AMD EPYC), summing to 3.6 h.", "r²SCAN single point, 17 runs (24 atoms, 90 k-points, spin-polarised, light settings): 4.2 to 9.9 min each on 32 vCPUs (AMD EPYC), summing to 2.0 h.", "r²SCAN single point, with its SCF unconverged, 2 runs (24 atoms, 90 k-points, spin-polarised, light settings): 10 min each on 16 vCPUs (AMD EPYC).", "r²SCAN single point with band energies (48 atoms, 150 k-points, bands at 58 k-points, spin-polarised): 2.4 min on 16 vCPUs (AMD EPYC).", "Together these used 130 vCPU-hours."]}}